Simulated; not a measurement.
{"formula": "PbOs2O2Cl6", "space_group": "Immm", "property": "refractive index and optical absorption", "method": {"name": "r²SCAN+rVV10 by independent particles, moved to HSE06's gap, without excitons, local fields, phonons or spin–orbit coupling", "program": "dft", "known_error": "We have no test on magnets, and in our tests on 54 other crystals with direct gaps over 1.2 eV, it missed the refractive index measured below the gap by 3% on average."}, "notes": ["Spin–orbit coupling, which is left out, may change the gap and this spectrum.", "The onsets share the error of HSE06's gap. In our one test on a magnet of a 4d or 5d metal HSE06's gap was about 2 eV wider than the measured one, and in 44 magnetic insulators of 3d metals it missed by 0.7 eV on average.", "The remaining notes are on the crystal's structure and ground state.", "Without a U, the gap in r²SCAN+rVV10 of a compound with moments on an open d shell can be several times too narrow.", "r²SCAN+rVV10 can choose the wrong magnetic order, or give one to a crystal that really has none."], "caution": "The crystal's structure or ground state is in some doubt; see the notes after the results.", "structure": {"cell": {"a": 3.707, "b": 10.548, "c": 11.368}, "sites": [["Pb", "2a", 0, 0, 0], ["Os", "4h", 0, 0.1699, 0.5], ["O", "4g", 0, 0.3297, 0], ["Cl", "4i", 0, 0, 0.3608], ["Cl", "8l", 0, 0.3354, 0.3574]], "relaxed_in": "r²SCAN+rVV10", "starting_structure": "a calculated one, made by putting other elements into a structure from the Materials Project or the Crystallography Open Database and relaxing it with the learned potential PET-OMat"}, "values": {"refractive_index_at_long_wavelengths": 3.05, "electronic_permittivity": 10.7, "refractive_index_at_589_nm": 3.89, "refractive_index_at_589_nm_by_polarisation": {"along a": 7.12, "along b": 2.36, "along c": 2.18}, "birefringence_at_long_wavelengths": 2.594, "birefringence_at_589_nm": 4.938, "abbe_number": null, "onset_of_direct_absorption_at_1_per_μm_eV": 1.96, "onset_above_band_gap_eV": 0.03, "onset_of_direct_absorption_at_10_per_μm_eV": 1.98, "direct_absorption_at_589_nm_per_μm": 90, "efficiency_of_an_ideal_solar_cell_0.5_μm_thick_by_direct_absorption_percent": 23.3}, "ground_state": {"method": "r²SCAN+rVV10", "program": "dft", "energy_above_hull_meV_per_atom": null, "magnetic_order": "antiferromagnetic"}, "notes_on_the_results": {"notes": ["Every transition is moved up by 1.23 eV, which makes the least direct gap 1.96 eV, as in HSE06. The band gap in HSE06 is 1.93 eV, and without phonons nothing is absorbed between the two.", "The transition across r²SCAN+rVV10's least direct gap is weak: its Kane energy 2|p|²/m is 0.08 eV, as a mean over polarisations (0.24 along a, 0.01 along b and 0.00 along c). Several states lie at each end, and the Kane energy is summed over those at one end. The first transition at that point whose mean Kane energy is 1 eV or more lies 0.08 eV higher. But absorption is strong just above that gap, so the transition across the least direct gap doesn't describe the edge.", "Some polarisation reaches 1 per μm at 1.96 eV, and at 2.99 eV all of them do, a spread of 1.03 eV. By axis, it is first reached at 1.96 eV along a, 2.00 eV along b and 2.99 eV along c.", "Up to 9 eV, the mean ε₂, smoothed by 0.1 eV, has peaks of 54 at 2.1 eV and 7.6 at 7.2 eV.", "Light of 589 nm lies above the direct gap, so the index there is the real part of a complex one, which we haven't tested and which can change fast with the wavelength. The mean index doesn't rise from 656 nm to 486, where it is 4.92 and 1.99, so it has no Abbe number.", "The mean indices, the absorption, its onsets and the efficiency are from n and k averaged over the three principal polarisations, whose permittivities are the eigenvalues of the complex tensor. The electronic permittivity is the mean of those eigenvalues in the static limit, and so needn't be the mean index squared. At 589 nm the three polarisations have indices of 2.18, 2.36 and 7.12, and coefficients 4πk/λ of 0.29, 2.1 and 267 per μm. Where the polarisations differ much, a real film or powder can be far from their mean, depending on its grains' size and orientation. Strong transitions at lower photon energies push at least one polarisation's ε₁ near or below zero there. Local fields and those transitions' lifetimes would move and weaken that resonance, so the values at this wavelength are only rough.", "Sunlight (AM1.5G) offers 16.2 mA/cm² above the band gap of 1.93 eV, of which a film 500 nm thick on a mirror, with no reflection at its front, absorbs 15.5. With only the radiative loss of a perfect absorber with that gap, a film's efficiency would be 23.3%. That is as uncertain as the absorption near the edge.", "The shift exceeds the gap that it corrects, so the strength of the absorption near the edge is uncertain. Where that absorption is strong, the index is uncertain too, even at long wavelengths. In a magnet one shift for all transitions is crude, and those within an ion's own shell, which colour many such crystals, are missing. Local fields would lower the index and the absorption most for light polarised perpendicular to its layers. In our tests on four layered semiconductors, that index less the one within the layers was 0.2 to 0.6 too high, so a large birefringence may be half the real one, and a small one many times too small or of the wrong sign. With Pb, spin–orbit coupling could lower the edge by anything from almost nothing to about 1.2 eV, and no value from this spectrum is corrected for that. If p, d or f levels of Pb and Os form a band edge, spin–orbit coupling mixes them, which can brighten a weak or forbidden transition, though not one that parity forbids, and can shrink the spread between polarisations.", "The remaining notes are on the crystal's structure and ground state.", "The ground state leaves out spin–orbit coupling, which is strong on Os, and can change or remove the moments, and with them the order and any gap."]}, "run_times": {"this_property": ["HSE06 single point with band energies (22 atoms, 18 k-points, bands at 4 k-points, spin-polarised): 60 s on 16 vCPUs (Intel Xeon).", "r²SCAN+rVV10 single point with independent-particle optics (22 atoms, 96 k-points, 206 bands, k·p interpolation between the k-points, spin-polarised): 90 s on 16 vCPUs (AMD EPYC).", "r²SCAN+rVV10 single point with independent-particle optics (22 atoms, 96 k-points, 1 k-point for the optics, 51 empty bands, spin-polarised): 37 s on 16 vCPUs (Intel Xeon).", "Together these used 50 vCPU-minutes."]}}